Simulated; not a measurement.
{"formula": "Ga2S3", "space_group": "Cc", "property": "the optical frequencies, with the atoms that move in each", "method": {"name": "lattice dynamics at Γ, starting from the crystal as relaxed in PBE+D3", "program": "our DFT code", "run_in": "PBE+D3", "as_run": ["Our DFT code calculated the vibrations at Γ by perturbation theory in PBE+D3, for the relaxed crystal."], "in_general": "The harmonic frequencies at the zone centre of the primitive cell are calculated in the ground state's own method and magnetic order, for a metal or an insulator. They leave out the longitudinal shift, anharmonicity and the rest of the zone, so they can't show that a crystal is stable. Against 15 or more crystals' measurements, r²SCAN's and HSE06's highest frequency was typically 2 or 3% off, more if soft. Our DFT code gives the force constants, or VASP the forces on displaced atoms, from which our own scripts take them. The scripts impose the crystal's symmetry and the acoustic sum rule, and find the modes."}, "notes": ["Our DFT code calculated the vibrations at Γ by perturbation theory in PBE+D3, for the relaxed crystal."], "values": {"lowest_optical_vibration_at_Γ_in_cm⁻¹": 69, "highest_vibration_at_Γ_without_the_longitudinal_shift_in_cm⁻¹": 391}, "structure": {"cell": {"a": 11.095, "b": 6.392, "c": 7.03, "beta": 121.01}, "sites": [["Ga", "4a", 0, 0.0682, 0], ["Ga", "4a", 0.1587, 0.4027, 0.4918], ["S", "4a", 0.0231, 0.4186, 0.1069], ["S", "4a", 0.2078, 0.0837, 0.6345], ["S", "4a", 0.3617, 0.4011, 0.1138]], "relaxed_in": "PBE+D3", "starting_structure": "a measured one from the Crystallography Open Database"}, "notes_on_the_results": {"notes": ["Optical vibrations at Γ in cm⁻¹, each with the element that has the largest share of its kinetic energy: 69 (57% Ga), 78 (64% Ga), 83 (69% S), 96 (73% Ga), 111 (77% Ga), 112 (62% S), 136 (59% Ga), 141 (67% Ga), 143 (53% Ga), 152 (66% Ga), 171 (53% S), 233 (88% S), 265 (52% Ga), 277 (57% S), 286 (58% S), 297 (71% S), 312 (80% S), 318 (85% S), 321 (78% S), 323 (80% S), 336 (94% S), 336 (87% S), 339 (95% S), 379 (69% S), 380 (66% S), 391 (77% S), 391 (77% S). In a polar crystal these are the transverse frequencies.", "Each element's frequency in cm⁻¹, if one of its atoms moved in every primitive cell, all in step, with the other atoms held, as a root mean square over sites and directions: Ga 204 and S 276. The root mean square of all the frequencies at Γ, with the three acoustic ones as zero, is 250 cm⁻¹."]}, "run_times": {"this_calculation": ["Our DFT code, PBE+D3 DFPT Γ-point phonons with their ground state (10 atoms, 72 k-points): 55 s on 16 vCPUs (AMD EPYC)."]}}